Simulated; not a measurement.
{"series": "Ions by the loss of SMe2 from MCl4(SMe2), in the gas", "what_changes": "the central atom, M", "about": "These values are gathered from the members' own records, and the series may have further members that aren't given here. A pair of members is compared in the methods that have both. The methods disagree on it if two put it in opposite orders, each by more than any stated margin, and it's otherwise too close to tell if one is within that margin. Signs are counted likewise. A percentage is null where the mean size is within the margin. Agreement between methods doesn't show that they're right.", "quantities": [{"quantity": "the threshold at 0 K of dissociative ionisation, in eV", "methods_and_checks": ["A threshold is the least energy that an electron has to bring for the parts at rest, with no barrier or resonance calculated, and a negative one means that the step gives out energy. Single points in PySCF, in a triple-zeta basis with diffuse functions (quadruple zeta for CCSD(T)), on ωB97X-D3(BJ) structures, with a shared spin–orbit shift and, unless the value is vertical, zero-point energy. A member may never have been made. Each ion has the lowest form that any start reached. Other isomers weren't searched for, and may lie lower. The check that follows covers only the members that are marked as within it. On 16 measured thresholds of dissociative ionisation (of halomethanes, three hydrides and three carbonyls), ωB97M-V is off by a mean of 0.25 eV (2.1%), which passes the limit of 3% that was set beforehand, as do its trends."], "members": [{"member": "e⁻ + TiCl4(SMe2) → TiCl4⁺ + Me2S + 2 e⁻", "ωB97M-V": 11.81, "PBE0-D3(BJ)": 11.72, "r²SCAN-D4": 11.63, "B2GP-PLYP-D3(BJ)": 11.89}, {"member": "e⁻ + ZrCl4(SMe2) → ZrCl4⁺ + Me2S + 2 e⁻", "ωB97M-V": 12.06, "PBE0-D3(BJ)": 11.91, "r²SCAN-D4": 11.82, "B2GP-PLYP-D3(BJ)": 12.17}, {"member": "e⁻ + HfCl4(SMe2) → HfCl4⁺ + Me2S + 2 e⁻", "ωB97M-V": 12.2, "PBE0-D3(BJ)": 12.04, "r²SCAN-D4": 11.96, "B2GP-PLYP-D3(BJ)": 12.31}, {"member": "e⁻ + SnCl4(SMe2) → SnCl4⁺ + Me2S + 2 e⁻", "ωB97M-V": 11.75, "PBE0-D3(BJ)": 11.62, "r²SCAN-D4": 11.56, "B2GP-PLYP-D3(BJ)": 11.8}], "agreement": {"margin": 0.05, "all methods": {"on_each_member's_sign": {"agree": 4, "disagree": 0}, "on_each_pair's_order": {"agree": 6, "disagree": 0}}, "PBE0-D3(BJ) against ωB97M-V": {"on_each_member's_sign": {"agree": 4, "disagree": 0}, "on_each_pair's_order": {"agree": 6, "disagree": 0}, "mean_difference": -0.133, "mean_absolute_difference_as_percent_of_the_mean_size": 1.1, "mean_absolute_difference_in_changes_between_members_as_percent_of_their_mean_size": 14.4}, "r²SCAN-D4 against ωB97M-V": {"on_each_member's_sign": {"agree": 4, "disagree": 0}, "on_each_pair's_order": {"agree": 6, "disagree": 0}, "mean_difference": -0.212, "mean_absolute_difference_as_percent_of_the_mean_size": 1.8, "mean_absolute_difference_in_changes_between_members_as_percent_of_their_mean_size": 14.4}, "B2GP-PLYP-D3(BJ) against ωB97M-V": {"on_each_member's_sign": {"agree": 4, "disagree": 0}, "on_each_pair's_order": {"agree": 6, "disagree": 0}, "mean_difference": 0.0875, "mean_absolute_difference_as_percent_of_the_mean_size": 0.7, "mean_absolute_difference_in_changes_between_members_as_percent_of_their_mean_size": 13.1}}}, {"quantity": "the threshold at 0 K of dissociative attachment, with the electron on what remains, in eV", "methods_and_checks": ["A threshold is the least energy that an electron has to bring for the parts at rest, with no barrier or resonance calculated, and a negative one means that the step gives out energy. Single points in PySCF, in a triple-zeta basis with diffuse functions (quadruple zeta for CCSD(T)), on ωB97X-D3(BJ) structures, with a shared spin–orbit shift and, unless the value is vertical, zero-point energy. A member may never have been made. Each ion has the lowest form that any start reached. Other isomers weren't searched for, and may lie lower. Thresholds of attachment aren't checked against measurements."], "members": [{"member": "e⁻ + TiCl4(SMe2) → TiCl4⁻ + Me2S", "note": "ωB97M-V lies 0.35 eV outside the other functionals' range for this value, so the main value is unsure. In smaller compounds of transition metals where it did so, CCSD(T) usually lay towards the others.", "ωB97M-V": -2.61, "PBE0-D3(BJ)": -2.26, "r²SCAN-D4": -1.93, "B2GP-PLYP-D3(BJ)": -2.04}, {"member": "e⁻ + ZrCl4(SMe2) → ZrCl4⁻ + Me2S", "ωB97M-V": -0.92, "PBE0-D3(BJ)": -0.78, "r²SCAN-D4": -0.77, "B2GP-PLYP-D3(BJ)": -0.65}, {"member": "e⁻ + HfCl4(SMe2) → HfCl4⁻ + Me2S", "ωB97M-V": -0.39, "PBE0-D3(BJ)": -0.32, "r²SCAN-D4": -0.36, "B2GP-PLYP-D3(BJ)": -0.18}, {"member": "e⁻ + SnCl4(SMe2) → SnCl4⁻ + Me2S", "ωB97M-V": -1.95, "PBE0-D3(BJ)": -1.94, "r²SCAN-D4": -2.03, "B2GP-PLYP-D3(BJ)": -1.9}], "agreement": {"margin": 0.05, "all methods": {"on_each_member's_sign": {"agree": 4, "disagree": 0}, "on_each_pair's_order": {"agree": 5, "disagree": 1}}, "PBE0-D3(BJ) against ωB97M-V": {"on_each_member's_sign": {"agree": 4, "disagree": 0}, "on_each_pair's_order": {"agree": 6, "disagree": 0}, "mean_difference": 0.143, "mean_absolute_difference_as_percent_of_the_mean_size": 9.7, "mean_absolute_difference_in_changes_between_members_as_percent_of_their_mean_size": 14.2}, "r²SCAN-D4 against ωB97M-V": {"on_each_member's_sign": {"agree": 4, "disagree": 0}, "on_each_pair's_order": {"agree": 5, "disagree": 1}, "mean_difference": 0.195, "mean_absolute_difference_as_percent_of_the_mean_size": 16.0, "mean_absolute_difference_in_changes_between_members_as_percent_of_their_mean_size": 31.2}, "B2GP-PLYP-D3(BJ) against ωB97M-V": {"on_each_member's_sign": {"agree": 4, "disagree": 0}, "on_each_pair's_order": {"agree": 6, "disagree": 0}, "mean_difference": 0.275, "mean_absolute_difference_as_percent_of_the_mean_size": 18.7, "mean_absolute_difference_in_changes_between_members_as_percent_of_their_mean_size": 21.1}}}]}